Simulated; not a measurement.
{"formula": "KSrBi", "space_group": "Pnma", "property": "refractive index and optical absorption", "method": {"name": "r²SCAN with spin–orbit coupling, by independent particles, with the shift that would give HSE06's gap without the coupling, and without excitons, local fields or phonons", "program": "dft", "known_error": "In our tests it missed 15 measured gaps of compounds of Tl, Pb or Bi by 0.4 eV on average, mostly too low, and eight refractive indices were 4% too high."}, "notes": ["Each transition is smeared by 0.1 eV, which limits how well an onset is placed.", "The remaining notes are on the crystal's structure and ground state.", "Without spin–orbit coupling, the gap in r²SCAN+rVV10 of a compound of Pb, Bi or Po can be far wider than the real one, as it is in PbTe and Bi₂Te₃.", "With spin–orbit coupling a gap in r²SCAN+rVV10 is usually too narrow, so it needn't be nearer the real one than the gap without."], "caution": "Some of these results are doubtful; see the notes after them.", "values": {"refractive_index_at_long_wavelengths": 2.78, "electronic_permittivity": 7.74, "refractive_index_at_589_nm": 3.66, "refractive_index_at_589_nm_by_polarisation": {"along a": 3.68, "along b": 3.64, "along c": 3.68}, "birefringence_at_long_wavelengths": 0.076, "birefringence_at_589_nm": 0.039, "abbe_number": null, "onset_of_direct_absorption_at_1_per_μm_eV": 1.12, "onset_above_band_gap_eV": 0.16, "onset_of_direct_absorption_at_10_per_μm_eV": 2.0, "direct_absorption_at_589_nm_per_μm": 14, "efficiency_of_an_ideal_solar_cell_0.5_μm_thick_by_direct_absorption_percent": 26.7}, "structure": {"cell": {"a": 8.99, "b": 5.53, "c": 9.904}, "sites": [["K", "4c", 0.0137, 0.25, 0.1786], ["Sr", "4c", 0.1543, 0.25, 0.5811], ["Bi", "4c", 0.2782, 0.25, 0.8992]], "relaxed_in": "r²SCAN+rVV10", "starting_structure": "a calculated one from the Open Quantum Materials Database"}, "ground_state": {"method": "r²SCAN+rVV10", "program": "dft", "energy_above_hull_meV_per_atom": 0, "magnetic_order": "none"}, "notes_on_the_results": {"notes": ["Every transition is moved down by 0.01 eV, which without the coupling would make the least direct gap 1.28 eV, as in HSE06. The coupling narrows r²SCAN's least direct gap by 0.31 eV, to 0.98 eV, which the shift makes 0.96 eV. It narrows r²SCAN's band gap by 0.31 eV, and the same change turns the 1.27 eV in HSE06 into 0.96 eV.", "The absorption at 589 nm is rough: near that height above the edge, a sum on this k-mesh without the coupling is up to 30% off the converged absorption. The absorption that is given below without the coupling is the converged one.", "Some polarisation reaches 1 per μm at 1.08 eV, and at 1.39 eV all of them do, a spread of 0.30 eV. By axis, it is first reached at 1.08 eV along a, 1.15 eV along b and 1.39 eV along c.", "Up to 8 eV, the mean ε₂, smoothed by 0.1 eV, has a peak of 13 at 2.8 eV.", "Light of 589 nm lies above the direct gap, so the index there is the real part of a complex one, which we haven't tested and which can change fast with the wavelength. The mean index rises by 0.2057 from 656 to 486 nm, for an Abbe number of 13.0, which doesn't count, since the crystal absorbs at or near those wavelengths.", "Sunlight (AM1.5G) offers 50.3 mA/cm² above the band gap of 0.96 eV, of which a film 500 nm thick on a mirror, with no reflection at its front, absorbs 43.2. With only the radiative loss of a perfect absorber with that gap, a film's efficiency would be 26.7%.", "Without the coupling, by the same functional and shift, absorption would reach 1 per μm at 1.42 eV, which is 0.15 eV above its band gap of 1.27 eV; the spread between polarisations would be 0.33 eV; at 589 nm the absorption would be 5.4 per μm and the index 3.39; a film's efficiency would be 28.4%."]}, "run_times": {"this_property": ["r²SCAN single point, 2 runs (12 atoms): 21 s (24 k-points) and 36 s (90 k-points) on 4 vCPUs (Intel Xeon).", "r²SCAN single point with band energies (12 atoms, 24 k-points, bands at 58 k-points): 9 s on 16 vCPUs (AMD EPYC).", "r²SCAN single point with band energies (12 atoms, 24 k-points, bands at 4 k-points): 21 s on 4 vCPUs (Intel Xeon).", "HSE06 single point with band energies (12 atoms, 45 k-points, bands at 8 k-points): 30 s on 32 vCPUs (Intel Xeon).", "r²SCAN+SOC single point with band energies (12 atoms, 24 k-points, with a search for the band edges over many further k-points): 21 s on 16 vCPUs (Intel Xeon).", "r²SCAN+SOC single point with independent-particle optics (12 atoms, 108 k-points, 864-point k-mesh for the optics, 340 bands): 9.8 min on 16 vCPUs (AMD EPYC).", "r²SCAN single point with independent-particle optics (12 atoms, 108 k-points, 864-point k-mesh for the optics, 170 bands): 85 s on 16 vCPUs (Intel Xeon).", "r²SCAN single point with independent-particle optics (12 atoms, 54 k-points, 170 bands, k·p interpolation between the k-points): 2.3 min on 4 vCPUs (Intel Xeon).", "Together these used 3.6 vCPU-hours."]}}